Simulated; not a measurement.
{"formula": "CaPt2ZnSi2", "space_group": "P-3m1", "property": "optical response and colour of a metal", "method": {"name": "r²SCAN", "program": "dft", "known_error": "In our tests on 21 metals, its reflectance near 633 nm missed the measured one by 4 percentage points in the median, but by 19 to 28 in copper, TiN and AuAl₂, and in an earlier test by 38 in VN."}, "notes": ["The spectrum is that of independent particles, without local fields or spin–orbit coupling. The free electrons' damping isn't calculated, but taken as 0.1 eV. The transitions between bands are smeared by 0.1 eV, and their lifetimes, which would smooth peaks and dips, are left out.", "The lowest plasmon is taken as the first energy at which ε₁ rises through zero with an ε₂ under 2, or under 5 if that zero is sharp. The strongest peak of energy loss can lie far higher. Over 8 eV ε₁ often grazes zero, so the plasmon can be many eV wide, and another zero could have counted. Its energy hasn't been tested against measurement."], "values": {"unscreened_plasma_energy_of_free_electrons_eV": 6.38, "least_unscreened_plasma_energy_over_polarisations_eV": 2.05, "polarisation_of_plasmon_and_onset": "across c", "lowest_plasmon_eV": 16.76, "interband_onset_eV": null, "reflectance_percent": {"450 nm": 46, "550 nm": 58, "633 nm": 63, "650 nm": 64}, "permittivity_at_633_nm": {"ε1": -3.3, "ε2": 11}, "interband_ε2": {"0.5 eV": 34, "0.75 eV": 13, "1 eV": 9.8, "1.25 eV": 12, "1.5 eV": 11, "2 eV": 10, "3 eV": 9.1, "5 eV": 6.2}, "plasmonic_quality_−ε1/ε2_at_633_nm": 0.3, "colour_CIELAB": {"L*": 81, "a*": 1, "b*": 12, "C*": 12}, "sunlight_absorbed_by_an_opaque_piece_percent": 38, "daylight_through_a_10_nm_film_percent": 35, "width_of_hyperbolic_range_eV": 1.35, "absorption_of_a_small_sphere_in_water_um2_per_um3": {"400 to 700 nm": 24, "700 to 1350 nm": 3.2}, "mean_interband_ε2_from_800_to_2500_nm": 14}, "structure": {"cell": {"a": 4.171, "c": 6.981}, "sites": [["Ca", "1a", 0, 0, 0], ["Pt", "2d", "1/3", "2/3", 0.3171], ["Zn", "1b", 0, 0, 0.5], ["Si", "2d", "1/3", "2/3", 0.7004]], "relaxed_in": "r²SCAN", "starting_structure": "a calculated one from the Alexandria database"}, "ground_state": {"method": "r²SCAN", "program": "dft", "energy_above_hull_meV_per_atom": 82, "magnetic_order": "none"}, "notes_on_the_results": {"notes": ["A reflectance is a flat surface's at normal incidence, and the colour is that of its mirror reflection in daylight. They and ε are means over polarisations. The film is free-standing, and the sunlight is AM1.5G. The sphere is far smaller than the wavelength, and a value for a range is a mean over photon energy.", "The crystal is so anisotropic that the film is calculated from the whole tensor of ε, and not from its mean. The film's value is the daylight that passes through flat grains which are much wider than the wavelength, averaged over all their orientations, for unpolarised light that falls face on. A single crystal 10 nm thick would pass 33 to 43%, depending on its orientation. A film whose grains are far smaller than its thickness would pass 35%, by Bruggeman's effective medium. We haven't tested either model of the grains against a measured film, and grains of a size between them can give a value outside both.", "The free electrons' plasma energy is 6.38 eV (7.7 across c and 2.1 along c). The plasmon is given for light polarised across c, where the crystal conducts best. That polarisation's ε₁ first rises through zero at 3.22 eV, but with an ε₂ of 6.0 that is too damped to count as a plasmon. The lowest zero that is sharp, or has little loss, is the plasmon at 16.76 eV.", "For light polarised across c, the ε₂ of the transitions between bands is already over 1 at 0.3 eV, the lowest energy that is looked at, so no onset is given. A clear window, in which it stays under 1 just above the plasmon, is looked for only where the plasmon lies under 5 eV.", "At 633 nm, by axis, ε is −12 + 9.4i across c and 14 + 14i along c. Depending on the polarisation, it reflects 73% across c and 44% along c, a contrast of 29 points.", "The absorption of a small sphere of it in water has no strong, clear peak between 0.5 and 5 eV, but rises to 67 μm² per μm³ by 5 eV. The sphere's plasmon needs ε₁ near −3.5 and a small ε₂.", "From 0.59 eV to 1.94 eV the crystal is hyperbolic: ε₁ is negative for one polarisation and positive for another, and in both larger in size than ε₂. The loss matters least at 1.08 eV, where ε is −42 + 16i across c and 15 + 7.2i along c. Its lower end is set by the positive ε₁, and just beyond it ε is 6.7 + 6.9i along c. Its upper end is set by the positive ε₁, and just beyond it ε is 14 + 14i along c."]}, "run_times": {"this_property": ["r²SCAN single point with independent-particle optics (6 atoms, 756 k-points, 82 bands, k·p interpolation between the k-points): 71 s on 4 vCPUs (Intel Xeon)."]}}